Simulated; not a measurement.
{"material": "amorphous SiO₂/largely crystalline HfO₂ with an oxide layer of Pb", "family": "dipole layers between amorphous silica and largely crystalline hafnia", "design": {"dopant": "Pb", "codopant": null, "share": 50}, "added_cations_1e14_per_cm2": {"Pb": 7.26}, "method": "Learned potentials made this structure. NEP89 quenched the two films, and PET-MAD relaxed them, and then, with every mass set to 25 u, melted the middle of the stack at 5000 K, held it at 3200 K for 4.5 ps, cooled it to 1400 K in 9 ps and then to 100 K, and relaxed it. r²SCAN at 500 eV (PAW, Γ point, dipole correction) then relaxed it for up to 12 steps, towards 0.12 eV/Å. Atoms tagged 0 stayed where the potentials put them, and those tagged 2 moved as one body. The undoped stacks' and crystalline oxides' values were calculated beforehand in the DFT code, with the same PAW files. A threshold shift is the vacuum step of a blank, which is the same stack with a layer of HfO₂, less this stack's.", "check_against_measurements": "This method missed its check: for six elements, differences between mean shifts were 0.32 V off, where 0.25 was allowed and predicting no change gives 0.44. That supports a large change's direction, and not its size. The other quantities are unchecked. No measured shift was compared for Pb.", "limits": "There is no silicon channel, gate metal or fixed charge, and the layer was put at the interface by hand. The potentials have no explicit long-range electrostatics. PET-MAD's energies favour large dipoles more than r²SCAN's do, so it probably exaggerates differences between layers. The slab's free faces can set its gap. The melt's height is fixed by an assumed volume for each oxide, which the added thickness mostly repeats.", "note": "This is one small glass. Its step scatters from glass to glass by 0.6 to 1.2 V, depending on the layer, so only the mean of many is a prediction. A state's shares are as the DFT code divides it among the atoms, and another division would give other shares.", "zero_of_the_shifts": "The blank only adds HfO₂ to HfO₂, which should shift nothing, yet its vacuum step lies 0.26 ± 0.05 V from that of the stack with no layer, for an unknown cause. So the zero of these shifts is unsure by about that much, and those from the blank were mostly more negative than the measured ones.", "threshold_shift_of_all_cells_V": {"mean": -0.876, "standard_error": 0.071, "cells": 128, "mean_from_the_stack_with_no_layer": -0.611}, "r2SCAN": {"vacuum_step_hafnia_less_silica_eV": 0.021, "slab_gap_eV": 2.806, "highest_filled_state_shares": {"O": 0.85, "Si": 0.0, "Hf": 0.04, "Pb": 0.11}, "lowest_empty_state_shares": {"O": 0.39, "Si": 0.01, "Hf": 0.03, "Pb": 0.57}, "threshold_shift_V": -1.166, "largest_force_left_eV_per_angstrom": 0.581, "dopants": {"Pb": {"effective_coordination_number": 3.08, "oxygen_bond_angstrom": 2.309, "share_of_its_oxygens_on_Si": 0.32, "share_of_its_oxygens_on_Hf": 0.73}}, "Si_O_Si_bridges": 45, "oxygens_on_one_Si": 7, "O_O_bonds": 0}, "structure_from_the_learned_potentials": {"cell_angstrom": [10.5, 10.5, 30.0], "elements": "O O O O O O O O O Si O O Si Si O Si Si Si O O O O O O O Si O O O O O Si O O O O O O O O O O Si Si Si O Si O O O Si O O O Si Si O O Si Si Si O Si O Si Si O O Si O Si Si O Hf O O Hf Hf Hf O O Hf Hf O O O O Hf O O O O Hf Hf Hf Hf Hf O O O O Hf Hf O O O Hf O Hf O O O Hf Hf O O Hf O O Hf O Hf O O O Hf Hf O O O O O O Hf O O O O O O O O O O O Pb Pb O O Pb O Pb O Pb Pb Pb O O Pb O", "tags": "0110111011010100010100100010011100100001110011011111110100010000010011112111221212211112112211111122211222221222112122222212122111112212221211111111111111111111", "positions_angstrom": [[2.528, 2.356, 8.019], [2.508, 8.27, 11.059], [9.359, 0.323, 10.678], [9.384, 2.866, 5.746], [2.842, 3.287, 12.383], [0.277, 4.044, 12.114], [9.938, 9.948, 13.374], [5.701, 1.542, 8.404], [4.893, 2.363, 10.957], [1.396, 7.48, 10.178], [9.777, 0.232, 6.016], [1.052, 6.099, 10.916], [1.121, 2.605, 8.793], [9.968, 1.026, 13.5], [4.651, 5.591, 5.476], [5.046, 5.304, 8.63], [5.757, 1.38, 6.791], [10.334, 9.858, 9.828], [10.267, 6.33, 7.832], [8.673, 1.695, 12.691], [6.161, 8.542, 8.134], [0.676, 4.146, 8.636], [4.602, 1.56, 13.433], [8.3, 8.687, 6.464], [2.06, 7.514, 8.617], [2.782, 2.344, 6.4], [3.914, 10.398, 11.4], [6.246, 7.569, 5.691], [6.214, 5.723, 7.599], [10.495, 8.314, 10.321], [1.466, 10.31, 9.818], [10.146, 5.422, 11.48], [2.756, 3.814, 5.712], [6.211, 10.37, 6.317], [7.468, 2.24, 10.284], [10.495, 1.789, 7.951], [9.468, 9.701, 8.47], [2.093, 6.323, 6.307], [4.251, 1.66, 6.178], [3.913, 9.282, 9.101], [1.326, 2.347, 10.359], [5.694, 8.549, 10.895], [6.706, 8.83, 6.637], [8.045, 3.649, 6.332], [2.918, 9.687, 10.332], [5.324, 4.096, 13.069], [3.29, 5.213, 6.295], [9.859, 2.299, 17.508], [0.863, 1.641, 12.856], [4.799, 6.653, 9.515], [4.468, 2.813, 12.474], [5.728, 4.097, 9.436], [6.75, 0.22, 11.628], [9.194, 6.178, 12.532], [1.117, 7.121, 7.346], [8.066, 1.103, 11.303], [1.428, 1.684, 5.751], [7.371, 4.934, 5.504], [9.78, 4.975, 8.598], [1.336, 2.83, 11.885], [6.162, 5.963, 5.993], [6.855, 2.518, 6.356], [9.676, 9.382, 6.899], [8.59, 4.231, 7.772], [10.389, 1.69, 6.32], [5.156, 8.256, 9.36], [3.717, 4.89, 7.825], [0.492, 8.458, 6.654], [5.405, 9.856, 11.912], [9.255, 5.175, 10.118], [5.94, 2.507, 9.729], [0.231, 1.464, 16.452], [3.474, 9.089, 24.524], [2.914, 6.518, 17.482], [2.564, 4.48, 17.94], [3.783, 8.319, 16.756], [1.725, 2.689, 24.094], [1.725, 7.938, 24.091], [5.279, 4.931, 15.078], [6.977, 6.648, 24.46], [1.302, 2.829, 20.011], [3.474, 5.274, 22.993], [5.225, 7.937, 24.092], [1.83, 6.643, 19.246], [4.068, 3.341, 15.519], [3.569, 8.01, 20.95], [6.71, 5.586, 20.629], [10.478, 0.024, 22.993], [9.261, 8.37, 15.938], [8.89, 9.642, 18.394], [10.473, 3.839, 24.517], [5.224, 9.404, 22.704], [0.025, 8.625, 17.511], [1.684, 0.991, 20.296], [5.363, 7.454, 20.416], [8.726, 9.546, 20.346], [1.826, 4.695, 20.03], [0.599, 10.415, 16.745], [10.476, 6.65, 24.46], [3.476, 1.399, 24.466], [1.726, 4.153, 22.702], [3.676, 9.835, 18.051], [8.789, 6.282, 20.165], [8.727, 9.408, 22.7], [1.727, 1.426, 22.512], [8.728, 6.679, 22.506], [8.725, 2.687, 24.086], [10.476, 9.091, 24.518], [3.489, 2.584, 17.35], [6.972, 3.837, 24.513], [5.222, 1.425, 22.506], [6.976, 1.398, 24.457], [6.172, 4.806, 18.69], [1.662, 8.055, 20.654], [5.225, 6.676, 22.508], [4.428, 0.722, 16.712], [5.223, 2.688, 24.087], [8.724, 4.156, 22.699], [8.73, 1.428, 22.504], [10.474, 5.273, 22.992], [1.728, 6.675, 22.508], [6.975, 0.021, 22.991], [0.014, 0.021, 20.865], [3.475, 3.84, 24.519], [10.082, 7.958, 20.551], [6.974, 5.273, 22.991], [3.475, 0.022, 22.997], [10.486, 5.289, 20.822], [8.18, 4.58, 18.89], [1.677, 2.271, 16.214], [3.472, 5.051, 20.924], [3.407, 0.263, 20.941], [1.728, 9.402, 22.7], [8.726, 7.94, 24.088], [7.126, 0.054, 20.923], [3.475, 6.648, 24.463], [10.475, 1.398, 24.463], [5.222, 4.154, 22.697], [9.211, 6.944, 18.261], [6.976, 9.089, 24.517], [2.807, 1.173, 18.581], [1.783, 9.29, 18.995], [3.612, 5.875, 15.61], [5.065, 3.24, 18.429], [5.76, 6.609, 14.042], [10.395, 7.971, 14.119], [7.456, 8.139, 17.34], [1.27, 7.252, 16.667], [9.919, 1.613, 15.008], [5.403, 1.24, 20.22], [4.905, 6.42, 18.693], [9.271, 4.384, 17.042], [5.406, 9.442, 13.471], [6.711, 6.115, 12.093], [3.814, 7.991, 14.427], [1.968, 4.002, 14.852], [6.512, 4.965, 16.632], [7.416, 7.95, 20.195], [5.896, 0.797, 14.952], [5.152, 9.236, 19.152]]}, "structure_after_r2SCAN": {"cell_angstrom": [10.5, 10.5, 30.0], "elements": "O O O O O O O O O Si O O Si Si O Si Si Si O O O O O O O Si O O O O O Si O O O O O O O O O O Si Si Si O Si O O O Si O O O Si Si O O Si Si Si O Si O Si Si O O Si O Si Si O Hf O O Hf Hf Hf O O Hf Hf O O O O Hf O O O O Hf Hf Hf Hf Hf O O O O Hf Hf O O O Hf O Hf O O O Hf Hf O O Hf O O Hf O Hf O O O Hf Hf O O O O O O Hf O O O O O O O O O O O Pb Pb O O Pb O Pb O Pb Pb Pb O O Pb O", "tags": "0110111011010100010100100010011100100001110011011111110100010000010011112111221212211112112211111122211222221222112122222212122111112212221211111111111111111111", "positions_angstrom": [[2.528, 2.356, 8.019], [2.486, 8.228, 11.044], [9.367, 0.361, 10.623], [9.384, 2.866, 5.746], [2.871, 2.87, 12.445], [0.395, 3.952, 12.105], [9.676, 9.744, 13.143], [5.701, 1.542, 8.404], [4.758, 2.247, 10.745], [1.385, 7.449, 10.164], [9.777, 0.232, 6.016], [1.109, 6.029, 10.852], [1.121, 2.605, 8.793], [9.84, 0.803, 13.385], [4.651, 5.591, 5.476], [5.046, 5.304, 8.63], [5.757, 1.38, 6.791], [10.32, 9.83, 9.837], [10.267, 6.33, 7.832], [8.59, 1.636, 12.668], [6.161, 8.542, 8.134], [0.676, 4.146, 8.636], [5.05, 1.109, 12.982], [8.3, 8.687, 6.464], [2.06, 7.514, 8.617], [2.782, 2.344, 6.4], [3.774, 10.375, 11.422], [6.246, 7.569, 5.691], [6.214, 5.723, 7.599], [10.468, 8.269, 10.313], [1.436, 10.258, 9.791], [10.252, 5.321, 11.468], [2.756, 3.814, 5.712], [6.211, 10.37, 6.317], [7.447, 2.277, 10.283], [10.495, 1.789, 7.951], [9.468, 9.701, 8.47], [2.093, 6.323, 6.307], [4.251, 1.66, 6.178], [3.887, 9.287, 9.07], [1.332, 2.288, 10.334], [5.576, 8.623, 10.929], [6.706, 8.83, 6.637], [8.045, 3.649, 6.332], [2.887, 9.642, 10.309], [5.374, 3.75, 12.892], [3.29, 5.213, 6.295], [10.068, 1.453, 17.49], [0.736, 1.426, 12.759], [4.811, 6.669, 9.496], [4.502, 2.512, 12.328], [5.73, 4.104, 9.436], [6.778, 0.123, 11.453], [9.37, 6.14, 12.53], [1.117, 7.121, 7.346], [8.033, 1.081, 11.242], [1.428, 1.684, 5.751], [7.371, 4.934, 5.504], [9.78, 4.975, 8.598], [1.339, 2.632, 11.897], [6.162, 5.963, 5.993], [6.855, 2.518, 6.356], [9.676, 9.382, 6.899], [8.59, 4.231, 7.772], [10.389, 1.69, 6.32], [5.149, 8.292, 9.393], [3.717, 4.89, 7.825], [0.492, 8.458, 6.654], [5.33, 10.052, 12.012], [9.292, 5.118, 10.137], [5.937, 2.512, 9.693], [0.338, 0.826, 16.223], [3.481, 8.535, 24.104], [2.992, 6.052, 17.187], [2.52, 3.985, 17.48], [3.814, 7.858, 16.457], [1.732, 2.134, 23.673], [1.733, 7.384, 23.671], [5.361, 4.493, 14.814], [6.984, 6.094, 24.04], [1.34, 2.356, 19.62], [3.481, 4.72, 22.573], [5.232, 7.383, 23.672], [1.824, 6.13, 18.88], [4.147, 2.847, 15.202], [3.581, 7.47, 20.513], [6.716, 5.066, 20.251], [10.486, -0.53, 22.573], [9.367, 7.752, 15.553], [8.92, 9.03, 17.955], [10.48, 3.285, 24.097], [5.231, 8.85, 22.284], [0.091, 7.976, 17.204], [1.646, 0.514, 19.891], [5.402, 6.913, 20.036], [8.734, 9.001, 19.908], [1.842, 4.212, 19.669], [0.696, 9.742, 16.247], [10.483, 6.096, 24.04], [3.484, 0.845, 24.046], [1.733, 3.599, 22.282], [3.699, 9.329, 17.784], [8.798, 5.726, 19.798], [8.735, 8.854, 22.28], [1.734, 0.872, 22.092], [8.736, 6.125, 22.086], [8.732, 2.132, 23.666], [10.483, 8.537, 24.098], [3.525, 2.034, 16.973], [6.98, 3.283, 24.093], [5.229, 0.871, 22.086], [6.984, 0.844, 24.037], [6.2, 4.244, 18.35], [1.676, 7.588, 20.294], [5.232, 6.122, 22.088], [4.506, 0.221, 16.435], [5.231, 2.133, 23.667], [8.732, 3.602, 22.278], [8.738, 0.874, 22.084], [10.482, 4.719, 22.571], [1.735, 6.121, 22.088], [6.983, -0.533, 22.571], [0.044, -0.566, 20.446], [3.482, 3.286, 24.099], [10.106, 7.41, 20.073], [6.981, 4.719, 22.571], [3.482, -0.532, 22.577], [10.49, 4.75, 20.423], [8.199, 3.916, 18.647], [1.711, 1.71, 15.891], [3.52, 4.522, 20.502], [3.365, -0.314, 20.486], [1.735, 8.848, 22.28], [8.734, 7.386, 23.668], [7.154, -0.478, 20.501], [3.482, 6.094, 24.043], [10.483, 0.844, 24.043], [5.23, 3.6, 22.277], [9.225, 6.305, 17.855], [6.983, 8.535, 24.097], [2.764, 0.651, 18.18], [1.785, 8.716, 18.55], [3.688, 5.418, 15.321], [5.033, 2.726, 18.134], [5.939, 6.306, 14.008], [10.667, 7.904, 13.838], [7.537, 7.482, 16.826], [1.347, 6.681, 16.281], [9.837, 1.221, 14.945], [5.421, 0.665, 19.814], [4.944, 5.875, 18.304], [9.472, 3.555, 16.974], [5.513, 9.252, 13.455], [6.959, 6.395, 12.06], [3.954, 7.618, 14.169], [1.893, 3.781, 14.92], [6.605, 4.392, 16.344], [7.451, 7.406, 19.819], [6.118, 0.472, 14.922], [5.21, 8.7, 18.812]]}, "run_times": ["melt and quench of 2 cells with the learned potential PET-MAD, 64 runs (160 atoms): 1,930 to 5,071 s each on 4 vCPUs (AMD EPYC, Intel Xeon).", "r²SCAN relaxation, 128 runs (160 atoms): 90 to 915 s each on 16 vCPUs (AMD EPYC, Intel Xeon).", "HSE06 single point, 4 runs (160 atoms): 415 to 471 s each on 16 vCPUs (AMD EPYC)."]}